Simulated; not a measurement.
{"formula": "Ra2NiF6", "space_group": "I4/mmm", "property": "refractive index and optical absorption", "method": {"name": "r²SCAN+U by independent particles, moved to HSE06's gap, without excitons, local fields, phonons or spin–orbit coupling", "program": "dft", "known_error": "We have no test on magnets, and in our tests on 54 other crystals with direct gaps over 1.2 eV, it missed the refractive index measured below the gap by 3% on average."}, "notes": ["In a magnet one shift for all transitions is crude, and those within an ion's own shell, which colour many such crystals, are missing.", "The onsets share the error of HSE06's gap. In our tests on 44 magnetic insulators of 3d metals, HSE06 missed the measured gap, mostly an edge of absorption, by 0.7 eV on average, and was usually too wide.", "The remaining notes are on the crystal's structure and ground state.", "Rough estimates, from structures that learned potentials relaxed, put some other structures of this formula higher, and DFT didn't calculate them.", "Nearly all the compounds of Ra from which the hull is built are copies of like elements' compounds, so a missing competing phase is likelier than usual.", "In our tests on five chlorides and bromides, the gap in r²SCAN with a U was up to 1.5 eV too narrow. We have tested no fluoride, whose gap may be several eV too narrow.", "r²SCAN+U can choose the wrong magnetic order, or give one to a crystal that really has none."], "values": {"refractive_index_at_long_wavelengths": 1.61, "electronic_permittivity": 2.58, "refractive_index_at_589_nm": 1.62, "refractive_index_at_589_nm_by_polarisation": {"across c": 1.62, "along c": 1.61}, "birefringence_at_long_wavelengths": 0.004, "birefringence_at_589_nm": 0.005, "abbe_number": 81, "onset_of_direct_absorption_at_1_per_μm_eV": 6.19, "onset_above_band_gap_eV": 0.06, "onset_of_direct_absorption_at_10_per_μm_eV": 6.23, "direct_absorption_at_589_nm_per_μm": 0, "efficiency_of_an_ideal_solar_cell_0.5_μm_thick_by_direct_absorption_percent": 0.0}, "structure": {"cell": {"a": 4.145, "c": 16.558}, "sites": [["Ra", "4e", 0, 0, 0.3523], ["Ni", "2a", 0, 0, 0], ["F", "4c", 0, 0.5, 0], ["F", "4d", 0, 0.5, 0.25], ["F", "4e", 0, 0, 0.117]], "relaxed_in": "r²SCAN+U (U = 2.4 eV on Ni)", "starting_structure": "a guess, made by putting other elements into another crystal's structure, with its cell estimated from like compounds, by learned potentials and a fit to DFT's volumes"}, "ground_state": {"method": "r²SCAN+U", "program": "dft", "energy_above_hull_meV_per_atom": 0, "magnetic_order": "antiferromagnetic"}, "notes_on_the_results": {"notes": ["Every transition is moved up by 1.16 eV, which makes the least direct gap 6.19 eV, as in HSE06. The band gap in HSE06 is 6.12 eV, and without phonons nothing is absorbed between the two.", "The transition across r²SCAN+U's least direct gap is forbidden or nearly so: its Kane energy 2|p|²/m is under 0.01 eV. No transition at that point up to 3.0 eV higher has a mean Kane energy of 1 eV. But absorption is strong just above that gap, so the transition across the least direct gap doesn't describe the edge.", "Some polarisation reaches 1 per μm at 6.19 eV, and at 7.30 eV all of them do, a spread of 1.12 eV. By axis, it is first reached at 6.19 eV across c and 7.30 eV along c. In between, the strongest absorption falls back to 0.21 per μm, at 6.80 eV.", "Up to 13 eV, the mean ε₂, smoothed by 0.1 eV, has peaks of 0.53 at 7.2 eV, 0.74 at 9.1 eV and 3.0 at 11.6 eV."]}, "run_times": {"this_property": ["HSE06 single point with band energies (18 atoms, 24 k-points, bands at 3 k-points, spin-polarised): 32 s on 32 vCPUs (Intel Xeon).", "r²SCAN+U single point with independent-particle optics, 2 runs (18 atoms, 160 k-points, spin-polarised): 32 s (1 k-point for the optics, 67 empty bands) and 16 min (89 empty bands, k·p interpolation between the k-points) on 16 vCPUs (Intel Xeon).", "Together these used 4.6 vCPU-hours."]}}